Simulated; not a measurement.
{"formula": "HfZrNiRh", "space_group": "F-43m", "property": "plasma frequency and Fermi velocity", "method": {"name": "r²SCAN", "program": "The DFT code and BoltzTraP2 26.3.1", "known_error": "In our tests on 28 metals, its plasma frequencies missed the measured ones by 13% in the median and were mostly too high, most of all in the magnets Fe and FeSn, at 1.7 and 2.6 times the measured."}, "notes": ["BoltzTraP2 interpolated the bands from 120 irreducible k-points. The sums over the Fermi surface are at 300 K, without spin–orbit coupling. The plasma frequency is Drude's, unscreened. All electrons are taken to have one mean free path λ, which isn't calculated. Correlations that make electrons heavier are left out."], "values": {"plasma_frequency_eV": 5.61, "rms_fermi_velocity_1e5_m_per_s": 4.86, "resistivity_times_mean_free_path_1e-16_ohm_m2": 7.75}, "structure": {"cell": {"a": 6.457}, "sites": [["Hf", "4a", 0, 0, 0], ["Zr", "4b", 0.5, 0.5, 0.5], ["Ni", "4c", 0.25, 0.25, 0.25], ["Rh", "4d", 0.75, 0.75, 0.75]], "relaxed_in": "r²SCAN", "starting_structure": "a calculated one from the Alexandria database"}, "ground_state": {"method": "r²SCAN", "program": "dft", "energy_above_hull_meV_per_atom": 123, "magnetic_order": "none"}, "notes_on_the_results": {"notes": ["On their own k-mesh, these sums have 0.86 states per eV and atom at the Fermi level."]}, "run_times": {"this_property": ["r²SCAN single point with band energies, 3 runs (4 atoms, 9×9×9 k-mesh): from 6 s (bands at 47 k-points) to 24 s (bands at 320 k-points) on 4 vCPUs, summing to 37 s.", "BoltzTraP2, band interpolation and Boltzmann transport, 2 runs (4 atoms, 4 bands): 7 s (47 irreducible k-points) and 8 s (120 irreducible k-points) on 4 vCPUs (Intel Xeon).", "Together these used 3.5 vCPU-minutes."]}}